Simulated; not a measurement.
{"formula": "Ta3SBr7", "space_group": "Cm", "property": "orbital make-up of the electronic states", "method": {"name": "r²SCAN+rVV10, with Löwdin's projections of the states", "program": "our DFT code", "known_error": "In our tests on 61 crystals, our DFT code and VASP agreed within 0.05 eV on a centre and 1 point on a share nine times in ten, but another choice of orbitals often changes a share by 10 to 60% of itself, and typically moves a centre by 0.1 eV, or by 0.3 for an early metal's d and 0.7 for a metal's p."}, "notes": ["Our DFT code projects the states on free atoms' orbitals, made orthogonal by Löwdin's method, and our own script averages over energy, so counts and shares are approximate.", "A shell's centre is the mean energy of the middle 80% of its filled states, over all its element's atoms, and its marks are the means around their 10% and 90% points. Its count includes its share of the bonds, so a formally empty shell has one too.", "Energies are from the valence-band top, and states are counted down to −17 eV. A shell may have gaps between its marks, so its centre is a mean and needn't be a level. Weight in a distant band can pull a mark far out, and the centre too.", "The shares of the highest filled and the lowest empty state are means over any states that are degenerate with them. Those within 0.3 eV can differ, since a flatter band nearby can outweigh that state.", "The rest of the states lies in shells that aren't named, such as most elements' outer s, or in no orbital, as between the atoms. Most metals' empty p shells aren't projected on, so their neighbours' counts and shares take in part of that weight.", "These states are calculated without spin–orbit coupling, which would split Br 4p and Ta 5d."], "caution": "The crystal's structure or ground state is in some doubt; see the notes after the results.", "structure": {"cell": {"a": 12.271, "b": 7.081, "c": 8.775, "beta": 133.88}, "sites": [["Ta", "2a", 0, 0, 0], ["Ta", "4b", 0.2015, 0.2007, 0.0014], ["S", "2a", -0.0016, 0, 0.7253], ["Br", "2a", 0.4367, 0, 0.2709], ["Br", "2a", 0.5209, 0, 0.7766], ["Br", "2a", 0.91, 0, 0.2203], ["Br", "4b", 0.1819, 0.2534, 0.2686], ["Br", "4b", 0.2736, 0.2463, 0.7758]], "relaxed_in": "r²SCAN+rVV10", "starting_structure": "a calculated one from the Materials Project"}, "values": {"filled_shells": {"Ta 5d": {"electrons_per_atom": 3.9, "centre_eV": -2.74, "lower_mark_eV": null, "upper_mark_eV": -0.1}, "S 3p": {"electrons_per_atom": 4.3, "centre_eV": -3.45, "lower_mark_eV": -5.4, "upper_mark_eV": -1.5}, "Br 4p": {"electrons_per_atom": 5.2, "centre_eV": -3.89, "lower_mark_eV": -5.7, "upper_mark_eV": -2.2}}, "shares_within_0.3_eV_of_the_valence_band_top_percent": {"Ta 5d": 82, "Br 4p": 11, "S 3p": 4, "the rest": 3}, "shares_within_0.3_eV_of_the_conduction_band_bottom_percent": {"Ta 5d": 71, "Br 4p": 23, "S 3p": 2, "the rest": 4}, "shares_of_the_highest_filled_state_percent": {"Ta 5d": 79, "Br 4p": 13, "S 3p": 4, "the rest": 4}, "shares_of_the_lowest_empty_state_percent": {"Ta 5d": 72, "Br 4p": 22, "S 3p": 1, "the rest": 5}}, "ground_state": {"method": "r²SCAN+rVV10", "program": "our DFT code", "energy_above_hull_meV_per_atom": 0, "magnetic_order": "none"}, "notes_on_the_results": {"notes": ["Part of Ta 5d lies far down, among the s bands, which pull its lower mark down to −8.6 eV, so that isn't given as a value.", "The remaining notes are on the crystal's structure and ground state.", "At its size, the gap in r²SCAN+rVV10 is typically 20 to 40% too narrow, by our tests, and can be under half the real one."]}, "run_times": {"this_property": ["Our DFT code, r²SCAN+rVV10 single point with density of states (11 atoms, 5×5×5 k-mesh, 10×10×10 k-mesh for the density of states): 53 s on 16 vCPUs (AMD EPYC)."]}}